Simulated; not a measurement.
{"formula": "V3RhIr2", "space_group": "P4/mmm", "property": "plasma frequency and Fermi velocity", "method": {"name": "r²SCAN", "program": "The DFT code and BoltzTraP2 26.3.1", "known_error": "In our tests on 28 metals, its plasma frequencies missed the measured ones by 13% in the median and were mostly too high, most of all in the magnets Fe and FeSn, at 1.7 and 2.6 times the measured."}, "notes": ["BoltzTraP2 interpolated the bands from 598 irreducible k-points. The sums over the Fermi surface are at 300 K, without spin–orbit coupling. The plasma frequency is Drude's, unscreened. All electrons are taken to have one mean free path λ, which isn't calculated. Correlations that make electrons heavier are left out.", "These are the figures of the magnetic order that is given, and can change much with that order."], "caution": "The crystal's structure or ground state is in some doubt; see the notes after the results.", "values": {"plasma_frequency_eV": 5.97, "rms_fermi_velocity_1e5_m_per_s": 4.66, "resistivity_times_mean_free_path_1e-16_ohm_m2": 6.95, "lowest_plasma_frequency_eV": 5.1, "highest_plasma_frequency_eV": 6.36, "resistivity_times_mean_free_path_along_best_axis_1e-16_ohm_m2": 6.04, "resistivity_times_mean_free_path_along_worst_axis_1e-16_ohm_m2": 9.95, "spin_polarisation_of_current_percent": 4}, "structure": {"cell": {"a": 2.752, "c": 10.831}, "sites": [["V", "1a", 0, 0, 0], ["V", "2g", 0, 0, 0.3331], ["Rh", "1d", 0.5, 0.5, 0.5], ["Ir", "2h", 0.5, 0.5, 0.1693]], "relaxed_in": "r²SCAN", "starting_structure": "a calculated one from the Alexandria database"}, "ground_state": {"method": "r²SCAN", "program": "dft", "energy_above_hull_meV_per_atom": 49, "magnetic_order": "ferromagnetic", "kind_of_order_is_decided_in_this_method": false}, "notes_on_the_results": {"notes": ["The plasma frequency is 6.36 eV in the ab plane and 5.10 along c, with a root mean square of 5.97.", "The resistivity times λ is 6.04 × 10⁻¹⁶ Ω m² in the ab plane and 9.95 along c, with a harmonic mean of 6.95.", "The mean plasma frequency is 4.31 eV for the majority spin and 4.14 eV for the minority spin, which add in squares. In these sums the two spins have 0.42 and 0.44 states per eV and atom, with root-mean-square velocities of 4.79 and 4.53 × 10⁵ m/s. With one relaxation time, the current's spin polarisation is 4%, in favour of the majority spin.", "The remaining notes are on the crystal's structure and ground state.", "The magnetic order is undecided, since the lowest states are too close to rank with confidence. DFT often gives a metal weak moments that the real one lacks, so this one's may not be real."]}, "run_times": {"this_property": ["r²SCAN single point with band energies, 5 runs (6 atoms, 1,296 k-points, spin-polarised): from 11 s (bands at 255 k-points) to 20 s (bands at 320 k-points) on 16 vCPUs (AMD EPYC), summing to 78 s.", "BoltzTraP2, band interpolation and Boltzmann transport, 3 runs (6 atoms): from 15 s (19 bands, 98 irreducible k-points) to 27 s (20 bands, 255 irreducible k-points) on 4 vCPUs (AMD EPYC), summing to 66 s.", "Together these used 25 vCPU-minutes."]}}